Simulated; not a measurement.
{"material": "amorphous SiO₂/largely crystalline HfO₂ with an oxide layer of 50% Al and 50% P", "family": "dipole layers between amorphous silica and largely crystalline hafnia", "design": {"dopant": "P", "codopant": "Al", "share": 50}, "added_cations_1e14_per_cm2": {"Al": 3.63, "P": 3.63}, "method": "Learned potentials made this structure. NEP89 quenched the two films, and PET-MAD relaxed them, and then, with every mass set to 25 u, melted the middle of the stack at 5000 K, held it at 3200 K for 4.5 ps, cooled it to 1400 K in 9 ps and then to 100 K, and relaxed it. r²SCAN at 500 eV (PAW, Γ point, dipole correction) then relaxed it for up to 12 steps, towards 0.12 eV/Å. Atoms tagged 0 stayed where the potentials put them, and those tagged 2 moved as one body. The undoped stacks' and crystalline oxides' values were calculated beforehand in the DFT code, with the same PAW files. A threshold shift is the vacuum step of a blank, which is the same stack with a layer of HfO₂, less this stack's. In trials with P alone, no chain of bonds joined the silica to the hafnia in 3 of 16 cells. The shift of such a cell is that of two separate faces with the oxide between them, and not of a bonded gate stack.", "check_against_measurements": "This method missed its check: for six elements, differences between mean shifts were 0.32 V off, where 0.25 was allowed and predicting no change gives 0.44. That supports a large change's direction, and not its size. The other quantities are unchecked. Measured with Al alone, in other stacks: +40 mV for each 10¹⁴/cm² (Suarez-Segovia et al., IEEE Electron Device Letters), and +0.12 V for 0.56 nm of its oxide (Zheng et al., IEEE Transactions on Electron Devices, 2022). No measured shift was compared for P.", "limits": "There is no silicon channel, gate metal or fixed charge, and the layer was put at the interface by hand. The potentials have no explicit long-range electrostatics. PET-MAD's energies favour large dipoles more than r²SCAN's do, so it probably exaggerates differences between layers. The slab's free faces can set its gap. The melt's height is fixed by an assumed volume for each oxide, which the added thickness mostly repeats.", "note": "This is one small glass. Its step scatters from glass to glass by 0.6 to 1.2 V, depending on the layer, so only the mean of many is a prediction. A state's shares are as the DFT code divides it among the atoms, and another division would give other shares.", "zero_of_the_shifts": "The blank only adds HfO₂ to HfO₂, which should shift nothing, yet its vacuum step lies 0.26 ± 0.05 V from that of the stack with no layer, for an unknown cause. So the zero of these shifts is unsure by about that much, and those from the blank were mostly more negative than the measured ones. This layer's mean shift is negative from the blank and positive from the stack with no layer, so the calculation doesn't show which way it moves a threshold.", "threshold_shift_of_all_cells_V": {"mean": -0.025, "standard_error": 0.11, "cells": 124, "mean_from_the_stack_with_no_layer": 0.246}, "r2SCAN": {"vacuum_step_hafnia_less_silica_eV": 0.671, "slab_gap_eV": 2.859, "highest_filled_state_shares": {"Si": 0.0, "O": 0.95, "Hf": 0.05, "P": 0.0, "Al": 0.0}, "lowest_empty_state_shares": {"Si": 0.35, "O": 0.63, "Hf": 0.0, "P": 0.02, "Al": 0.0}, "threshold_shift_V": -3.073, "largest_force_left_eV_per_angstrom": 0.087, "dopants": {"Al": {"effective_coordination_number": 4.13, "oxygen_bond_angstrom": 1.781, "share_of_its_oxygens_on_Si": 0.47, "share_of_its_oxygens_on_Hf": 0.6}, "P": {"effective_coordination_number": 3.96, "oxygen_bond_angstrom": 1.528, "share_of_its_oxygens_on_Si": 0.44, "share_of_its_oxygens_on_Hf": 0.56}}, "Si_O_Si_bridges": 39, "oxygens_on_one_Si": 17, "O_O_bonds": 0}, "structure_from_the_learned_potentials": {"cell_angstrom": [10.5, 10.5, 29.0], "elements": "Si O O O O O Si Si Si O O Si O O O O Si O Si O O Si Si O O O Si O O Si O O Si Si O Si O Si O O Si Si Si O O O O O Si O O O O O O O O O Si O O O Si O Si O Si O O O Si O Hf Hf Hf O O O O O O O O O O O O Hf Hf Hf O O Hf Hf Hf O Hf Hf O Hf Hf O O O O O Hf O O O Hf Hf O Hf O O O Hf O Hf O O O O O O O O Hf O O O O O O Hf Hf Hf O Hf O O O O P O O O O O Al O O Al O O P P Al O O O O O O O P Al", "tags": "111000101110100101011000000101000111100011001001010100101011011010010101222211222112211111121122212121211122111121112212211112222212212122211122111111111111111111111111", "positions_angstrom": [[8.235, 6.102, 11.174], [8.832, 5.603, 9.743], [4.498, 1.915, 11.025], [1.648, 9.165, 5.443], [3.771, 7.743, 5.065], [7.476, 1.032, 5.706], [4.691, 0.63, 11.984], [8.667, 5.42, 8.119], [10.313, 7.812, 16.906], [4.647, 9.902, 10.853], [6.561, 3.521, 10.53], [5.131, 8.196, 5.852], [0.113, 9.395, 12.455], [7.151, 5.95, 7.999], [3.136, 3.356, 7.008], [6.838, 7.078, 16.314], [9.757, 3.975, 6.096], [6.653, 6.486, 11.425], [4.71, 3.02, 6.98], [6.299, 0.65, 12.414], [1.836, 4.45, 9.126], [0.182, 9.459, 6.059], [2.316, 7.725, 5.761], [6.136, 0.165, 7.728], [9.752, 8.157, 5.721], [8.655, 4.036, 7.285], [6.038, 0.501, 6.168], [2.133, 9.177, 10.945], [9.465, 2.635, 5.291], [2.446, 4.541, 10.648], [4.958, 1.707, 6.042], [1.26, 6.576, 5.342], [10.224, 6.617, 5.906], [3.636, 8.628, 10.936], [2.241, 5.733, 11.699], [5.041, 3.133, 10.1], [0.984, 8.769, 16.133], [5.891, 5.716, 7.01], [1.317, 1.88, 8.31], [0.708, 3.971, 6.814], [6.637, 9.914, 9.026], [7.459, 3.452, 11.86], [0.189, 0.71, 8.468], [9.818, 6.382, 7.478], [6.308, 7.934, 13.662], [0.458, 9.828, 7.635], [9.933, 0.17, 5.343], [8.301, 9.88, 11.88], [9.016, 1.282, 6.059], [4.039, 4.34, 10.429], [6.062, 6.858, 5.836], [0.092, 0.243, 10.038], [9.345, 1.273, 7.68], [4.539, 5.926, 7.902], [3.704, 7.613, 9.72], [2.402, 7.455, 7.371], [9.092, 7.33, 11.8], [9.585, 5.311, 5.168], [0.943, 10.185, 11.328], [4.828, 5.661, 13.242], [4.741, 8.423, 7.423], [4.155, 7.722, 12.19], [9.183, 8.674, 12.701], [5.104, 2.772, 8.524], [5.658, 6.903, 12.66], [5.697, 9.625, 5.345], [1.774, 3.389, 7.879], [3.922, 0.41, 13.328], [5.662, 4.224, 6.41], [6.437, 3.372, 13.103], [3.788, 7.325, 8.178], [7.052, 8.499, 9.337], [4.386, 4.532, 23.495], [7.886, 9.784, 23.514], [6.136, 1.867, 22.399], [7.886, 0.752, 22.121], [9.58, 4.227, 18.928], [9.552, 0.406, 15.939], [6.137, 8.49, 23.883], [4.387, 3.279, 21.91], [7.89, 8.533, 21.928], [4.739, 10.305, 19.297], [2.15, 9.583, 19.653], [6.134, 5.679, 23.928], [6.132, 0.433, 23.935], [3.696, 9.65, 15.778], [6.177, 2.121, 20.131], [2.913, 7.902, 16.212], [4.195, 8.472, 19.86], [5.301, 9.889, 17.31], [5.501, 1.985, 14.895], [4.386, 0.751, 22.113], [0.873, 8.086, 19.882], [0.052, 4.97, 17.519], [4.385, 9.786, 23.51], [0.885, 0.753, 22.114], [0.886, 4.533, 23.501], [8.063, 2.895, 19.324], [4.388, 8.531, 21.927], [4.414, 1.84, 19.269], [7.884, 4.531, 23.499], [4.286, 3.677, 18.265], [2.636, 0.436, 23.931], [6.522, 4.208, 15.45], [2.638, 1.768, 20.204], [9.767, 6.446, 16.306], [2.637, 7.122, 22.408], [9.632, 3.24, 23.874], [9.658, 1.862, 20.28], [2.719, 2.707, 13.513], [6.147, 5.409, 16.984], [0.815, 0.78, 19.766], [9.639, 8.492, 23.884], [8.086, 8.636, 19.84], [9.49, 7.207, 20.21], [6.147, 7.748, 20.172], [7.886, 6.007, 22.115], [9.635, 1.87, 22.403], [9.228, 8.826, 17.493], [9.637, 7.123, 22.409], [2.638, 5.68, 23.928], [0.924, 7.172, 17.991], [10.348, 3.64, 16.116], [9.951, 9.689, 19.911], [2.675, 7.16, 20.295], [2.637, 3.24, 23.866], [0.881, 3.28, 21.917], [9.637, 0.435, 23.935], [2.636, 1.869, 22.397], [7.885, 3.28, 21.914], [1.452, 1.074, 15.208], [9.636, 5.68, 23.929], [0.887, 6.004, 22.114], [7.122, 9.756, 18.471], [0.886, 8.53, 21.927], [10.0, 2.153, 15.036], [0.886, 9.786, 23.51], [6.136, 7.122, 22.407], [6.135, 3.238, 23.868], [3.504, 1.37, 15.162], [4.402, 1.175, 17.206], [8.01, 2.351, 14.667], [4.387, 6.005, 22.11], [2.636, 8.492, 23.881], [3.34, 4.238, 17.194], [2.663, 6.963, 14.549], [2.004, 4.597, 17.826], [7.128, 0.625, 10.038], [8.446, 4.693, 12.037], [7.04, 4.5, 18.387], [3.206, 6.302, 13.05], [8.278, 1.965, 11.751], [8.104, 1.628, 17.846], [0.711, 0.022, 16.399], [1.662, 3.244, 11.286], [1.656, 0.958, 12.024], [1.587, 2.412, 12.584], [7.54, 0.623, 11.537], [7.254, 8.293, 15.099], [4.282, 8.129, 17.794], [6.902, 9.833, 15.974], [8.801, 8.531, 14.223], [4.037, 5.594, 16.762], [0.189, 2.594, 13.172], [0.965, 0.84, 17.866], [3.188, 3.293, 16.017], [6.606, 2.948, 14.608], [8.233, 10.462, 17.156]]}, "structure_after_r2SCAN": {"cell_angstrom": [10.5, 10.5, 29.0], "elements": "Si O O O O O Si Si Si O O Si O O O O Si O Si O O Si Si O O O Si O O Si O O Si Si O Si O Si O O Si Si Si O O O O O Si O O O O O O O O O Si O O O Si O Si O Si O O O Si O Hf Hf Hf O O O O O O O O O O O O Hf Hf Hf O O Hf Hf Hf O Hf Hf O Hf Hf O O O O O Hf O O O Hf Hf O Hf O O O Hf O Hf O O O O O O O O Hf O O O O O O Hf Hf Hf O Hf O O O O P O O O O O Al O O Al O O P P Al O O O O O O O P Al", "tags": "111000101110100101011000000101000111100011001001010100101011011010010101222211222112211111121122212121211122111121112212211112222212212122211122111111111111111111111111", "positions_angstrom": [[8.241, 6.02, 11.13], [8.861, 5.497, 9.722], [4.559, 1.8, 10.963], [1.648, 9.165, 5.443], [3.771, 7.743, 5.065], [7.476, 1.032, 5.706], [4.755, 0.529, 11.941], [8.667, 5.42, 8.119], [10.347, 7.642, 16.524], [4.767, 9.783, 10.829], [6.614, 3.436, 10.486], [5.131, 8.196, 5.852], [0.185, 9.241, 12.367], [7.151, 5.95, 7.999], [3.136, 3.356, 7.008], [6.926, 6.884, 16.227], [9.757, 3.975, 6.096], [6.657, 6.433, 11.283], [4.71, 3.02, 6.98], [6.356, 0.571, 12.393], [1.856, 4.451, 9.105], [0.182, 9.459, 6.059], [2.316, 7.725, 5.761], [6.136, 0.165, 7.728], [9.752, 8.157, 5.721], [8.655, 4.036, 7.285], [6.038, 0.501, 6.168], [2.215, 9.217, 10.866], [9.465, 2.635, 5.291], [2.464, 4.46, 10.626], [4.958, 1.707, 6.042], [1.26, 6.576, 5.342], [10.224, 6.617, 5.906], [3.681, 8.585, 10.938], [2.234, 5.649, 11.662], [5.078, 3.068, 10.107], [0.916, 8.585, 15.649], [5.891, 5.716, 7.01], [1.317, 1.88, 8.31], [0.708, 3.971, 6.814], [6.854, 9.904, 8.922], [7.482, 3.378, 11.841], [0.189, 0.71, 8.468], [9.818, 6.382, 7.478], [6.38, 7.764, 13.568], [0.458, 9.828, 7.635], [9.933, 0.17, 5.343], [8.373, 9.819, 11.894], [9.016, 1.282, 6.059], [4.061, 4.259, 10.438], [6.062, 6.858, 5.836], [0.108, 0.221, 10.023], [9.345, 1.273, 7.68], [4.539, 5.926, 7.902], [3.725, 7.565, 9.72], [2.402, 7.455, 7.371], [9.117, 7.252, 11.69], [9.585, 5.311, 5.168], [0.975, 10.14, 11.3], [4.86, 5.524, 13.087], [4.741, 8.423, 7.423], [4.164, 7.64, 12.172], [9.252, 8.55, 12.64], [5.104, 2.772, 8.524], [5.677, 6.788, 12.561], [5.697, 9.625, 5.345], [1.774, 3.389, 7.879], [3.923, 0.272, 13.232], [5.662, 4.224, 6.41], [6.405, 3.297, 13.023], [3.788, 7.325, 8.178], [7.444, 8.52, 9.042], [4.477, 4.169, 23.149], [7.977, 9.421, 23.167], [6.227, 1.504, 22.052], [7.977, 0.389, 21.775], [9.596, 4.017, 18.79], [9.533, 0.242, 15.612], [6.229, 8.127, 23.536], [4.478, 2.916, 21.564], [7.981, 8.17, 21.582], [4.8, 10.024, 19.047], [2.244, 9.296, 19.295], [6.225, 5.316, 23.582], [6.224, 0.07, 23.588], [3.571, 9.562, 15.716], [6.295, 1.783, 19.86], [2.842, 7.735, 16.144], [4.295, 8.162, 19.554], [5.352, 9.704, 17.091], [5.49, 1.865, 14.767], [4.477, 0.388, 21.767], [0.976, 7.816, 19.553], [0.076, 4.829, 17.447], [4.477, 9.423, 23.164], [0.977, 0.39, 21.768], [0.977, 4.17, 23.155], [8.126, 2.635, 19.112], [4.48, 8.168, 21.581], [4.492, 1.594, 19.088], [7.976, 4.168, 23.153], [4.299, 3.47, 18.196], [2.727, 0.073, 23.585], [6.402, 4.124, 15.383], [2.676, 1.45, 19.892], [9.779, 6.217, 16.125], [2.729, 6.758, 22.062], [9.724, 2.877, 23.528], [9.733, 1.543, 19.937], [2.805, 2.67, 13.4], [6.1, 5.298, 16.979], [0.884, 0.484, 19.423], [9.73, 8.129, 23.538], [8.188, 8.33, 19.489], [9.611, 6.874, 19.756], [6.236, 7.393, 19.793], [7.978, 5.644, 21.769], [9.726, 1.507, 22.056], [9.278, 8.632, 17.185], [9.729, 6.76, 22.063], [2.729, 5.317, 23.582], [1.137, 7.101, 17.531], [10.454, 3.472, 16.083], [10.032, 9.382, 19.628], [2.762, 6.859, 19.938], [2.728, 2.877, 23.52], [0.973, 2.916, 21.57], [9.728, 0.072, 23.589], [2.727, 1.506, 22.051], [7.977, 2.917, 21.567], [1.432, 0.98, 14.928], [9.727, 5.317, 23.582], [0.979, 5.641, 21.768], [7.201, 9.557, 18.226], [0.978, 8.167, 21.581], [9.985, 2.084, 14.941], [0.977, 9.424, 23.163], [6.228, 6.759, 22.061], [6.226, 2.875, 23.522], [3.494, 1.22, 15.106], [4.515, 1.027, 17.041], [8.0, 2.363, 14.578], [4.479, 5.642, 21.764], [2.727, 8.129, 23.535], [3.312, 4.032, 17.168], [2.714, 6.768, 14.504], [1.996, 4.389, 17.84], [7.22, 0.554, 10.031], [8.442, 4.639, 12.022], [7.049, 4.255, 18.228], [3.236, 6.158, 13.001], [8.334, 1.901, 11.745], [8.177, 1.451, 17.547], [0.697, -0.194, 15.992], [1.698, 3.132, 11.19], [1.59, 0.908, 12.058], [1.612, 2.386, 12.553], [7.606, 0.553, 11.54], [7.332, 8.075, 15.01], [4.424, 7.871, 17.483], [6.933, 9.656, 15.742], [8.887, 8.306, 14.149], [3.984, 5.371, 16.698], [0.235, 2.69, 13.131], [1.0, 0.479, 17.518], [3.106, 3.078, 16.003], [6.562, 2.88, 14.542], [8.28, 10.288, 16.905]]}, "run_times": ["melt and quench of 2 cells with the learned potential PET-MAD, 64 runs (168 atoms): 2,604 to 7,128 s each on 4 vCPUs (AMD EPYC, Intel Xeon).", "r²SCAN relaxation, 127 runs (168 atoms): 114 to 1,436 s each on 16 vCPUs (AMD EPYC, Intel Xeon).", "HSE06 single point, 4 runs (168 atoms): 409 to 771 s each on 16 vCPUs (AMD EPYC, Intel Xeon)."]}